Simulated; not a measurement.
{"formula": "Ti7TaN8", "space_group": "Fm-3m", "property": "vacancy", "of": {"defect": "Ti vacancy", "site": ["Ti", "24d", 0, 0.25, 0.25], "charge": 0}, "method": {"name": "r²SCAN supercell, relaxed in a fixed cell", "program": "dft", "known_error": "In 25 pure metals the vacancy's energy was 0.3 eV from the measured one on average and up to 1.1 eV off; no alloy or metallic compound was checked, and of magnetic compounds only two oxides, whose O vacancies were 0.3 and 0.9 eV too high."}, "notes": ["It is in a supercell of 96 atoms that repeats every 10.4 Å.", "In the compound the chemical potential of Ti is at most its element's, and wherever it is lower, the vacancy costs less by as much.", "An element's sites are numbered in the order in which the structure lists them.", "The values leave out spin–orbit coupling."], "values": {"formation_energy_with_its_atom_put_in_its_element_eV": 2.53, "the_same_with_no_atom_moved_eV": 3.34, "element_as": "ω-Ti (space group P6/mmm, lower in r²SCAN than its usual form)", "change_of_net_moment_muB": 0.0}, "structure": {"cell": {"a": 8.513}, "sites": [["Ti", "4a", 0, 0, 0], ["Ti", "24d", 0, 0.25, 0.25], ["Ta", "4b", 0.5, 0.5, 0.5], ["N", "8c", 0.25, 0.25, 0.25], ["N", "24e", 0.2483, 0, 0]], "relaxed_in": "r²SCAN", "starting_structure": "an ordered model of a disordered alloy, made by putting other elements into a structure from the Materials Project or the Crystallography Open Database and relaxing it with the learned potential PET-OMat"}, "ground_state": {"method": "r²SCAN", "program": "dft", "energy_above_hull_meV_per_atom": 30, "magnetic_order": "none"}, "notes_on_the_results": {"notes": ["Of the sites that DFT relaxed, the cheapest is Ti2.", "Relaxing moves the nearest atoms: 6 N by 0.06 Å outwards on average.", "A learned potential (PET-OMat) gave DFT its first guesses, and found no other low minimum by pushing the atoms around this vacancy. Also relaxed: Ti1, 0.33 eV higher (its largest move is Ti's 0.08 Å). That comparison is only on the relaxation's coarser k-points."]}, "run_times": {"this_property": ["The learned potential PET-OMat, relaxations of a supercell with a vacancy (95 atoms, 2 defect positions): 34 s on 16 vCPUs (Intel Xeon).", "r²SCAN relaxation in a fixed cell, 3 runs (3×3×3 k-mesh): from 55 s (96 atoms, 5 steps) to 66 s (95 atoms, 6 steps) on 16 vCPUs (AMD EPYC), summing to 3.0 min.", "r²SCAN single point, 7 runs (95 atoms): from 33 s (3×3×3 k-mesh) to 2.5 min (180 k-points) on 16 vCPUs (AMD EPYC), summing to 8.2 min.", "r²SCAN single point, 2 runs (16 atoms): 9 s (162 k-points) and 68 s (1,080 k-points) on 4 vCPUs.", "Together these used 3.2 vCPU-hours.", "Its runs, timed or not, include those on the perfect crystal, but not any shared ones behind its element's energy."]}}